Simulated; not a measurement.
{"formula": "Na3YBi2Te6", "space_group": "C2/m", "property": "relaxed structure and formation energy", "method": {"name": "r²SCAN+rVV10", "program": "dft"}, "notes": ["A learned potential took the relaxation's first steps, and DFT finished it. No distortion of lower symmetry was looked for, except any that an order of spins or orbitals brings, so the crystal may be unstable against one.", "The values with spin–orbit coupling rest on a further run, with no atom moved. All the others leave it out. In our tests on four compounds of Pb, formation energies lay 0.12 eV per atom below measured enthalpies on average without the coupling, and 0.03 below with it.", "The hull is built from a list of measured and predicted phases of these elements, in the same method. Most of those were relaxed by a learned potential and then loosely by DFT, which in a few left the potential's cell as it was.", "In our tests the cohesive energies of 22 transition metals missed by 0.4 eV per atom on average, and a compound carries its elements' errors in proportion.", "Without spin–orbit coupling, which lowers free atoms of Tl, Pb, Bi and Po, the cohesive energy is too high.", "A label such as Na1 counts that element's sites, in the structure's order.", "The formation energy is relative to bcc Na, hcp Y (ferromagnetic in r²SCAN+rVV10, unlike the real metal; the moments lower that metal by about 40 meV per Y atom), rhombohedral Bi and trigonal Te.", "Our list of phases has no other structure of this formula, so none was compared.", "Without spin–orbit coupling, the gap in r²SCAN+rVV10 of a compound of Pb, Bi or Po can be far wider than the real one, as it is in PbTe and Bi₂Te₃.", "With spin–orbit coupling a gap in r²SCAN+rVV10 is usually too narrow, so it needn't be nearer the real one than the gap without."], "values": {"formation_energy_eV_per_atom": -0.95, "energy_above_hull_meV_per_atom": 5, "cohesive_energy_eV_per_atom": 3.27, "band_gap_eV": 1.96, "gap_is_direct": false, "least_direct_gap_eV": 2.14, "density_g_per_cm3": 5.81, "volume_Å3_per_atom": 31.96, "magnetic_order": "none", "formation_energy_with_spin_orbit_eV_per_atom": -0.902, "band_gap_with_spin_orbit_eV": 1.18, "least_direct_gap_with_spin_orbit_eV": 1.41, "dimensions_of_bonding": 3, "is_polar": false, "nearest_neighbours_Å": {"Y–Te": 3.1, "Bi–Te": 3.13, "Na–Te": 3.2}, "neighbours": {"Na1": "6 Te (4 at 3.22 and 2 at 3.24 Å) [NaTe₆ octahedron, angles 86 to 94°]", "Na2": "6 Te (2 at 3.20, 2 at 3.22 and 2 at 3.26 Å) [NaTe₆ octahedron, angles 86 to 94°]", "Y": "6 Te (4 at 3.10 and 2 at 3.11 Å) [YTe₆ octahedron]", "Bi": "6 Te (2 at 3.13 and 4 at 3.14 Å) [BiTe₆ octahedron]", "Te1": "1 Y at 3.11 Å, 2 Bi at 3.14 Å and 3 Na (1 at 3.24 and 2 at 3.26 Å)", "Te2": "1 Y at 3.10 Å, 2 Bi at 3.13 and 3.14 Å and 3 Na (1 at 3.20 and 2 at 3.22 Å)"}, "lowest_mixture_of_other_formulas": [{"formula": "NaBiTe2", "space_group": "R-3m", "share_of_atoms": 0.667, "formation_energy_eV_per_atom": -0.643, "structure_is_from": "the Materials Project"}, {"formula": "NaYTe2", "space_group": "R-3m", "share_of_atoms": 0.333, "formation_energy_eV_per_atom": -1.577, "structure_is_by_analogy": true}], "energy_above_that_mixture_meV_per_atom": 5}, "structure": {"cell": {"a": 7.706, "b": 13.35, "c": 7.884, "beta": 108.99}, "sites": [["Na", "2a", 0, 0, 0], ["Na", "4g", 0, 0.3279, 0], ["Y", "2d", 0, 0.5, 0.5], ["Bi", "4h", 0, 0.1659, 0.5], ["Te", "4i", 0.2504, 0, 0.7399], ["Te", "8j", 0.2436, 0.3352, 0.7374]], "relaxed_in": "r²SCAN+rVV10", "before_relaxation": {"source": "a calculated one from the Alexandria database", "space_group": "C2/m", "cell": {"a": 7.781, "b": 13.487, "c": 8.027, "beta": 108.89}, "sites": [["Na", "2a", 0, 0, 0], ["Na", "4g", 0, 0.3266, 0], ["Y", "2d", 0, 0.5, 0.5], ["Bi", "4h", 0, 0.1657, 0.5], ["Te", "4i", 0.25, 0, 0.7364], ["Te", "8j", 0.2421, 0.3355, 0.7336]]}}, "notes_on_the_results": {"notes": ["Through its 6 Te, each Na shares edges with 6 Na, 2 Y and 4 Bi, and corners with 2 Y and 4 Bi. Through its 6 Te, Y shares edges with 6 Na and 6 Bi, and corners with 6 Na. Through its 6 Te, Bi shares edges with 6 Na, 3 Y and 3 Bi, and corners with 6 Na.", "No moments survive from a start with parallel spins.", "The band gap is indirect, from the zone-boundary point k = (0, 1, 0) to a point near k = (0.17, 0.44, −0.14). The least direct gap lies at a point near k = (0.13, 0.49, 0.01). Here k is in the reciprocal axes of the conventional cell."], "on_the_method": {"known_error": "On compounds with a large volume per atom in our tests, it missed measured formation enthalpies by 0.06 eV per atom and volumes by 1.7% on average. Its competing phases and elements may have used any of our builds. Put on one zero, their energies agreed within 0.13 meV per atom in nine of ten, but about one magnetic run in fifty ended in another state."}}, "run_times": {"relaxation_and_ground_state": ["The learned potential PET-MAD, first guess at the structure, which DFT may not use (12 atoms): 21 s on 4 vCPUs (Intel Xeon).", "r²SCAN+rVV10 single point, 2 runs (12 atoms, 3×3×3 k-mesh): 11 s and 25 s (spin-polarised) on 4 vCPUs (Intel Xeon).", "r²SCAN+rVV10 single point (12 atoms, 108 k-points): 7 s on 16 vCPUs (Intel Xeon).", "r²SCAN+rVV10 relaxation (12 atoms, 3×3×3 k-mesh, 5 steps): 25 s on 16 vCPUs (Intel Xeon).", "r²SCAN+rVV10 single point with band energies, 3 runs (12 atoms, 3×3×3 k-mesh): from 8 s (bands at 68 k-points) to 20 s (bands at 81 k-points) on 16 vCPUs (Intel Xeon), summing to 44 s.", "r²SCAN+rVV10 single point with band energies (12 atoms, 3×3×3 k-mesh, bands at 15 k-points): 21 s on 4 vCPUs (Intel Xeon).", "r²SCAN+rVV10+SOC single point with band energies, 2 runs (12 atoms, 3×3×3 k-mesh): 15 s (bands at 12 k-points) and 16 s (with a search for the band edges over many further k-points) on 16 vCPUs (Intel Xeon).", "Together these used 34 vCPU-minutes."]}}